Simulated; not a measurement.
{"title": "Si₂H₆(g) → SiH₃* + SiH₃*, at two bonded surface atoms (bare Al and bare N) on AlN(11-20)", "sort": "dissociative adsorption", "process": "epitaxy on AlN from the vapour, or its doping, pretreatment or contamination", "equation": "Si₂H₆(g) → SiH₃* + SiH₃*", "surface": "AlN(11-20): the unreconstructed a-plane. It is clean. The site is two bonded surface atoms (Al and N), which are bare. In the equation, * marks a group on the surface.", "molecules": ["disilane"], "series": [{"series": "dissociative adsorption, as the reaction changes (crystal: AlN; face: (11-20); cover of the other sites: none; at two bonded surface atoms (bare Al and bare N))", "what_changes": "the reaction", "here": "Si₂H₆(g) → SiH₃* + SiH₃*"}, {"series": "dissociative adsorption, as the crystal changes (reaction: Si₂H₆(g) → SiH₃* + SiH₃*; face: (11-20); cover of the other sites: none; site: two bonded surface atoms)", "what_changes": "the crystal", "here": "AlN, at two bonded surface atoms (bare Al and bare N)"}, {"series": "dissociative adsorption, as the face changes (reaction: Si₂H₆(g) → SiH₃* + SiH₃*; crystal: AlN; cover of the other sites: none)", "what_changes": "the face", "here": "(11-20), at two bonded surface atoms (bare Al and bare N)"}], "method": {"slab": "The slab has 5 atomic layers, and was built at the bulk's r²SCAN+rVV10 lattice constants. Its lowest layer is held, as is the underside's ending of H. The top's reconstruction and cover were chosen, and weren't tested against others. For this record DFT relaxed all but the 32 held atoms of the slab's 96 (Al₄₀N₄₀H₁₆), in a periodic cell of 10.75 by 9.95 Å at 90° (1.07 nm²) that is 25 Å high. Any DFT that went into making the slab beforehand, as for its lattice constants, was done in our DFT code, another plane-wave PAW code.", "dft": "Plane-wave PAW DFT in VASP 6.6.1, with a cutoff of 500 eV, a 2×2 mesh of k-points shifted from Γ by 0.5 and 0.5 of a step, Gaussian smearing of 0.02 eV and a dipole correction. Each gas is one molecule in a box, at the same cutoff. The PAW datasets are VASP's Al, H_GW, N_GW_new and Si, whose projectors are applied in real space on slabs. Structures were converged on r²SCAN+rVV10's own forces, to 0.03 eV/Å unless a doubt says otherwise, by our optimiser, in which a learned potential only chooses the next point. Each energy is then a single point from a fresh start, with its total moment held at a whole number. Where a closed shell on a slab had orbitals that polarise easily, or a narrow gap, a start with opposed moments was tried too, and a triplet if that won, if the gap was narrow or, in r²SCAN+rVV10, if one atom had filled and empty levels close together. A molecule with a small gap was tried at other total moments. Other methods began from r²SCAN+rVV10's moments, and on a slab kept an open shell's total. The lowest state is given, and that search can miss a lower one. The values in HSE06-D3(BJ), rev-vdW-DF2 and RPBE are such single points on r²SCAN+rVV10's structures, and not those methods' own minima or saddles. RPBE has no dispersion term, so can put a state that dispersion binds, as it does a large adsorbed molecule, far too high. Short launches in RPBE start each run, seed its spins, and print the charges of r²SCAN+rVV10's orbitals, which they then hold still. Their energies and forces, of which VASP can warn, aren't used.", "search": "Paths were searched with the potential PET-MAD (PET-MAD-S 1.6, learned from r²SCAN without spin), with D3(BJ) added. From 2 choices of reacting atoms it relaxed 103 poses with the bonds half made, tried to climb from 16 of them to saddles, and drove the bonds from 10 other starts, and found 17 paths, repeats included. The choices were of these sorts: SiH₃ goes to the Al atom and SiH₃ to the N atom; SiH₃ goes to the N atom and SiH₃ to the Al atom. 4 of the lowest paths were then tried in DFT. The record gives one that runs downhill from the gas if there is one, and otherwise the lowest, preferring those without side reactions. Each saddle has a negative curvature in DFT, and was followed down on both sides. A lower path, or another reaction altogether, may exist. Any barrier between the gas and the path's start wasn't searched for in DFT.", "zero_point_terms": "They are harmonic, from the vibrations of 14 atoms at and around the reacting bonds, with all the others held. Each is for r²SCAN+rVV10's own states, and needn't suit a method whose value is between others. DFT's are from central differences of 0.03 Å, which soften the turning of an X–H, so that a free H₂'s or HF's reads up to about 200i cm⁻¹. "}, "known_errors": ["This sort of step missed our check against measurements. Against 3 measured activation energies of hydrides' and HCl's sticking on Si(001) and Ge(001), with zero-point terms added and the lowest of our mechanisms for each, r²SCAN+rVV10 was off by 0.33 eV on average (98% of their mean size), and too low in each. On the same structures the error was 0.26 eV (77%) in HSE06-D3(BJ), 0.21 eV (62%) in rev-vdW-DF2, 0.19 eV (57%) in RPBE. An apparent activation energy of sticking is only a rough measure of the saddle's energy from the gas. These checks, and any counts of repeated searches, are from calculations in our DFT code, another code. On our DFT code's structures for 81 cases, VASP's barriers and energies differed from that code's by a mean 0.016 eV in r²SCAN+rVV10 (1.4% of their mean size), by 0.009 eV or less in HSE06-D3(BJ) and RPBE (under 1%), and by 0.031 eV in rev-vdW-DF2 (3%). In the 38 quickest of 64 cases that were repeated whole, r²SCAN+rVV10's values differed by a median 0.013 eV (1%). But three of those searches ended with another path or site, and had values up to fourfold, or 1.5 eV, apart.", "In 94 random steps of this kind, a second search with two to four times the tries found a path more than 0.1 eV lower, or one with no barrier, in 6, where barriers averaged 1.0 eV. Six slower ones hadn't ended, and neither search can find a mechanism that wasn't among its routes.", "In our DFT code, a finer k-mesh moved barriers and reaction energies by under 0.01 eV on average (under 1%), and by 0.17 eV at most.", "Energies are electronic ones, extrapolated to no smearing, with no zero-point, thermal or entropy terms and no spin–orbit coupling. They hold for this slab and coverage, and the slab's size wasn't varied for this case."], "reacting_bonds": {"site_and_mechanism": "SiH₃ goes to the N atom and SiH₃ to the Al atom", "bonds_to_form": ["Si97–N7", "Si98–Al10"], "bonds_to_break": ["Si97–Si98"]}, "outcome": "One saddle was found on the path.", "values": [{"quantity": "barrier", "definition": "The energy of the saddle less that of the adsorbed complex. The path itself starts 0.23 eV above the latter, and no barrier between those two was calculated.", "eV": {"r²SCAN+rVV10": 0.45, "HSE06-D3(BJ)": 0.46, "rev-vdW-DF2": 0.43, "RPBE": 0.35}, "agreement": "The slab's 3 methods with dispersion span 0.03 eV, or 7% of r²SCAN+rVV10's value.", "zero_point_term_to_add_eV": {"r²SCAN+rVV10": -0.05}}, {"quantity": "saddle's energy from the gas", "definition": "The energy of the saddle less that of the reactants apart. It's negative where the saddle lies below the gas's level.", "eV": {"r²SCAN+rVV10": -1.31, "HSE06-D3(BJ)": -1.56, "rev-vdW-DF2": -1.19, "RPBE": -0.21}, "agreement": "The slab's 3 methods with dispersion agree on the sign, and span 0.37 eV, or 28% of r²SCAN+rVV10's value. RPBE, without dispersion, has the same sign as r²SCAN+rVV10.", "zero_point_term_to_add_eV": {"r²SCAN+rVV10": 0.0}}, {"quantity": "reverse barrier", "definition": "The energy of the saddle less that of the path's end.", "eV": {"r²SCAN+rVV10": 0.95, "HSE06-D3(BJ)": 1.0, "rev-vdW-DF2": 0.96, "RPBE": 0.79}, "agreement": "The slab's 3 methods with dispersion span 0.05 eV, or 5% of r²SCAN+rVV10's value.", "zero_point_term_to_add_eV": {"r²SCAN+rVV10": -0.07}}, {"quantity": "adsorption energy", "definition": "The energy of the adsorbed complex less that of the reactants apart. It's negative where the gas binds, before it reacts. Only places near the reacting sites were searched.", "eV": {"r²SCAN+rVV10": -1.76, "HSE06-D3(BJ)": -2.02, "rev-vdW-DF2": -1.63, "RPBE": -0.56}, "agreement": "The slab's 3 methods with dispersion agree on the sign, and span 0.39 eV, or 22% of r²SCAN+rVV10's value. RPBE, without dispersion, has the same sign as r²SCAN+rVV10.", "zero_point_term_to_add_eV": {"r²SCAN+rVV10": 0.05}}, {"quantity": "reaction energy", "definition": "The energy of the path's end less that of the reactants apart. It's negative where the step releases energy. The product is the minimum in which this path ends, and may not be the lowest.", "eV": {"r²SCAN+rVV10": -2.26, "HSE06-D3(BJ)": -2.56, "rev-vdW-DF2": -2.15, "RPBE": -1.0}, "agreement": "The slab's 3 methods with dispersion agree on the sign, and span 0.41 eV, or 18% of r²SCAN+rVV10's value. RPBE, without dispersion, has the same sign as r²SCAN+rVV10.", "zero_point_term_to_add_eV": {"r²SCAN+rVV10": 0.07}}], "rate_constants": {"about": "log₁₀ of rates in s⁻¹ over one saddle at one site, by harmonic transition-state theory. Each takes its method's energies, and r²SCAN+rVV10's quantum vibrations of the atoms that the zero-point terms cover, with those under 50 cm⁻¹ raised to that. The spread is that of the methods with dispersion. It isn't the whole error, since tunnelling, other paths, anharmonic motion and the other atoms' entropy are left out. None is given where a barrier is too low for the theory, or from a molecule that the method binds by under 3kT. They haven't been checked against measurements, and aren't rates of growth or etching.", "tables": [{"of": "From the adsorbed complex over the saddle. The molecule can desorb instead, so this doesn't rank gases by how readily they react.", "rates": [{"celsius": 1100, "log10_per_second": {"r²SCAN+rVV10": 12.3, "HSE06-D3(BJ)": 12.2, "rev-vdW-DF2": 12.3, "RPBE": null}, "spread_in_decades": 0.1}, {"celsius": 1350, "log10_per_second": {"r²SCAN+rVV10": 12.5, "HSE06-D3(BJ)": 12.5, "rev-vdW-DF2": 12.6, "RPBE": null}, "spread_in_decades": 0.1}]}, {"of": "Backwards from the path's end over the saddle.", "rates": [{"celsius": 1100, "log10_per_second": {"r²SCAN+rVV10": 10.3, "HSE06-D3(BJ)": 10.2, "rev-vdW-DF2": 10.3, "RPBE": 10.9}, "spread_in_decades": 0.1}, {"celsius": 1350, "log10_per_second": {"r²SCAN+rVV10": 10.9, "HSE06-D3(BJ)": 10.7, "rev-vdW-DF2": 10.8, "RPBE": 11.4}, "spread_in_decades": 0.2}, {"celsius": 1600, "log10_per_second": {"r²SCAN+rVV10": 11.3, "HSE06-D3(BJ)": 11.1, "rev-vdW-DF2": 11.2, "RPBE": 11.7}, "spread_in_decades": 0.2}]}]}, "notes": ["HSE06-D3(BJ)'s exact exchange is on VASP's coarser grid (PRECFOCK = Fast). "], "states": {"about": "All of these are r²SCAN+rVV10's, unless a key names another method. An atom's number is its place in the cell, and a bonded neighbour is any atom within about 1.3 times the sum of the covalent radii, which at a saddle can be a mere contact. Energies count from the surface before the step, with any arriving gas far away. An imaginary wavenumber is from DFT's curvature along a direction that the optimiser's model gave, so its size is roughly a lower limit. Stiff vibrations are the harmonic ones above 1300 cm⁻¹, of the atoms around the reacting bonds alone. A slab's gap and edges are those of the whole thin slab at its k-points, surface states and underside included, so they aren't the material's own. Those points omit Γ, so they can overstate even the slab's gap, and serve only to compare states. Where a molecule has no bound empty level, its LUMO is a state of its box. The dipole is the whole cell's, and is positive where its positive end is on top. Bader's charges are from VASP's smooth valence density, in basins that critic2 found, and in tests lay up to 0.23 e from those of our DFT code (about 6% of Si's, and 10% of H's). ", "in_order": [{"state": "the surface before the step", "is": "a minimum", "bonded_neighbours_Å": {"N7": "Al5 1.78, Al10 1.79, Al25 1.85", "Al10": "N12 1.78, N7 1.79, N24 1.85"}, "bader_charges_e": {"N7": -2.34, "Al10": 2.34}, "gap_eV": {"r²SCAN+rVV10": 4.03, "HSE06-D3(BJ)": 4.75}, "band_edges_from_the_vacuum_eV": {"r²SCAN+rVV10": {"highest_filled": -6.06, "lowest_empty": -2.03}, "HSE06-D3(BJ)": {"highest_filled": -6.55, "lowest_empty": -1.8}}, "dipole_e_Å": 0.78}, {"state": "the arriving gas", "is": "a molecule of Si₂H₆", "lengths_Å": {"Si97–Si98": 2.33}, "stiff_vibrations_per_cm": [2206, 2213, 2216, 2217, 2226, 2227], "bonded_neighbours_Å": {"Si97": "H102 1.48, H103 1.48, H104 1.48, Si98 2.33", "Si98": "H101 1.48, H99 1.48, H100 1.48, Si97 2.33"}, "bader_charges_e": {"Si97": 1.92, "Si98": 1.92}, "homo_lumo_gap_eV": {"r²SCAN+rVV10": 7.19, "HSE06-D3(BJ)": 7.48}}, {"state": "the adsorbed complex", "is": "a minimum off the path, the lowest that was found with the gas whole, which may lie at another site", "energy_eV": -1.76, "lengths_Å": {"Si97–Si98": 2.46, "Si98–N7": 1.77, "H100–Al13": 1.72}, "stiff_vibrations_per_cm": [1555, 1885, 1923, 2153, 2191, 2235], "bonded_neighbours_Å": {"N7": "Si98 1.77, Al10 1.87, Al5 1.91, Al25 1.98", "Al13": "H100 1.72, N15 1.82, N12 1.84, N27 1.91", "Si97": "H102 1.48, H104 1.49, H103 1.55, Si98 2.46, Al5 2.74", "Si98": "H99 1.49, H101 1.54, H100 1.78, N7 1.77, Si97 2.46", "H100": "Al13 1.72, Si98 1.78"}, "bader_charges_e": {"N7": -2.39, "Al13": 2.37, "Si97": 1.5, "Si98": 2.48, "H100": -0.75, "sum over the atoms from the gas": -0.11}, "gap_eV": {"r²SCAN+rVV10": 3.49, "HSE06-D3(BJ)": 4.22}, "dipole_e_Å": 0.85, "other_bonds_since_the_reactants": "Al5–Si97, Al5–H103, N7–Si98, Al9–H101 and Al13–H100 formed"}, {"state": "the path's start", "is": "a minimum", "energy_eV": -1.53, "lengths_Å": {"Si97–N7": 1.77, "Si98–Al10": 2.65, "Si97–Si98": 2.5}, "other_bonds_since_the_reactants": "Al9–H102 and Al10–H100 formed"}, {"state": "the saddle", "is": "a saddle", "energy_eV": -1.31, "lengths_Å": {"Si97–N7": 1.74, "Si98–Al10": 2.51, "Si97–Si98": 2.84}, "angles_deg": {"Si98–Si97–N7": 90, "Si97–Si98–Al10": 63}, "imaginary_wavenumber_per_cm": 334, "stiff_vibrations_per_cm": [1644, 1983, 1996, 2188, 2201, 2208], "bonded_neighbours_Å": {"N7": "Si97 1.74, Al5 1.84, Al25 1.92, Al10 1.96", "Al10": "N12 1.80, N24 1.88, N7 1.96, Si98 2.51", "Si97": "H103 1.48, H104 1.51, H102 1.63, N7 1.74, Si98 2.84", "Si98": "H101 1.49, H99 1.49, H100 1.53, Al10 2.51, Si97 2.84"}, "bader_charges_e": {"N7": -2.41, "Al10": 2.35, "Si97": 2.58, "Si98": 1.33, "sum over the atoms from the gas": -0.06}, "gap_eV": {"r²SCAN+rVV10": 3.12, "HSE06-D3(BJ)": 3.77}, "dipole_e_Å": 0.7, "other_bonds_since_the_reactants": "Al9–H102 formed"}, {"state": "the path's end", "is": "a minimum", "energy_eV": -2.26, "lengths_Å": {"Si97–N7": 1.71, "Si98–Al10": 2.53, "Si97–Si98": 4.26}, "stiff_vibrations_per_cm": [1778, 2016, 2046, 2118, 2154, 2243], "bonded_neighbours_Å": {"N7": "Si97 1.71, Al5 1.86, Al25 1.99, Al10 2.07", "Al10": "N12 1.82, N24 1.89, N7 2.07, Si98 2.53", "Si97": "H103 1.48, H102 1.51, H104 1.52, N7 1.71", "Si98": "H100 1.49, H101 1.50, H99 1.57, Al10 2.53"}, "bader_charges_e": {"N7": -2.39, "Al10": 2.29, "Si97": 2.74, "Si98": 1.31, "sum over the atoms from the gas": -0.05}, "gap_eV": {"r²SCAN+rVV10": 3.19, "HSE06-D3(BJ)": 3.93}, "dipole_e_Å": 0.77, "other_bonds_since_the_reactants": "Al6–H99 formed"}]}, "structures": {"about": "Positions in Å of the reacting groups and the atoms that hold them, with the vacuum along +z. The slab is periodic in its plane, so two bonded atoms may be printed a cell apart. The minima and saddles are r²SCAN+rVV10's.", "the path's start": "Al5 4.63 2.50 13.28; Al6 10.05 2.61 13.33; N7 4.46 4.32 13.52; Al9 0.89 5.07 13.47; Al10 6.25 5.05 13.43; N12 6.21 6.84 13.46; N24 7.18 4.38 11.98; Al25 3.54 4.99 11.92; Si97 3.86 4.95 15.06; Si98 6.15 4.99 16.08; H99 6.34 3.79 16.95; H100 7.15 4.57 14.95; H101 6.86 6.14 16.68; H102 2.20 4.80 14.59; H103 3.38 4.09 16.18; H104 3.66 6.48 14.95", "the saddle": "Al5 4.63 2.49 13.26; Al6 10.05 2.61 13.33; N7 4.42 4.31 13.45; Al9 0.87 5.07 13.44; Al10 6.23 5.06 13.52; N12 6.22 6.86 13.45; N24 7.16 4.39 12.03; Al25 3.53 5.00 11.89; Si97 3.84 4.87 14.99; Si98 6.49 4.80 16.01; H99 6.55 3.55 16.82; H100 7.81 4.78 15.23; H101 6.64 5.99 16.88; H102 2.25 4.79 14.67; H103 3.68 4.02 16.20; H104 3.84 6.38 15.11", "the path's end": "Al5 4.62 2.52 13.28; Al6 9.91 2.62 13.44; N7 4.46 4.35 13.57; Al9 0.77 5.10 13.34; Al10 6.43 4.98 13.58; N12 6.26 6.79 13.48; N24 7.17 4.38 11.95; Al25 3.58 5.01 11.91; Si97 3.64 5.00 14.93; Si98 7.67 3.69 15.36; H99 8.58 2.54 14.82; H100 8.64 4.40 16.26; H101 6.84 2.87 16.30; H102 2.17 4.66 14.90; H103 4.18 4.59 16.24; H104 3.67 6.52 14.88"}, "run_times": ["relaxations with the learned potential PET-MAD and D3(BJ) (96 atoms): 29 s on 8 vCPUs (Intel Xeon).", "search for the step's paths with the learned potential PET-MAD and D3(BJ) (104 atoms): 2,641 s on 16 vCPUs (Intel Xeon).", "r²SCAN+rVV10 relaxation in VASP, with the learned potential PET-MAD choosing the steps, 3 runs (96 to 104 atoms): 229 to 524 s each on 32 vCPUs (AMD EPYC).", "r²SCAN+rVV10 single point in VASP, after a rough start in RPBE, 6 runs (96 to 104 atoms): 193 to 827 s each on 32 vCPUs (AMD EPYC, Intel Xeon).", "r²SCAN+rVV10 relaxation of a molecule in VASP, with the learned potential PET-MAD choosing the steps (8 atoms): 123 s on 8 vCPUs (AMD EPYC).", "r²SCAN+rVV10 single point of a molecule in VASP, after a rough start in RPBE (8 atoms): 136 s on 8 vCPUs (AMD EPYC).", "r²SCAN+rVV10 search for saddles and their ends in VASP, with the learned potential PET-MAD choosing the steps, 2 runs (104 atoms): 4,246 to 9,219 s each on 32 vCPUs (AMD EPYC, Intel Xeon).", "rev-vdW-DF2 single point of a molecule in VASP, after a rough start in RPBE (8 atoms): 43 s on 8 vCPUs (AMD EPYC).", "RPBE single point of a molecule in VASP, after a rough start in RPBE (8 atoms): 23 s on 8 vCPUs (AMD EPYC).", "HSE06-D3(BJ) single point of a molecule in VASP, after a rough start in RPBE (8 atoms): 31 s on 8 vCPUs (AMD EPYC).", "rev-vdW-DF2 single point in VASP, after a rough start in RPBE, 4 runs (96 to 104 atoms): 211 to 270 s each on 16 vCPUs (AMD EPYC).", "RPBE single point in VASP, after a rough start in RPBE, 4 runs (96 to 104 atoms): 171 to 210 s each on 16 vCPUs (AMD EPYC, Intel Xeon).", "HSE06-D3(BJ) single point in VASP, after a rough start in RPBE, 4 runs (96 to 104 atoms): 898 to 2,115 s each on 32 vCPUs (AMD EPYC, Intel Xeon).", "r²SCAN+rVV10 force constants by finite differences in VASP, 4 runs (96 to 104 atoms): 6,187 to 8,043 s each on 32 vCPUs (AMD EPYC, Intel Xeon).", "r²SCAN+rVV10 force constants by finite differences in VASP (8 atoms): 1,720 s on 8 vCPUs (AMD EPYC)."]}